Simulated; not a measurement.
{"formula": "La2Co3ZnGe4", "space_group": "P-4m2", "property": "Bader charges", "method": {"name": "r²SCAN, with Bader's analysis of the density", "program": "our DFT code", "known_error": "In our tests on over 100 crystals, our DFT code's and VASP's mean charges of an element differed by 0.01 e in the median, and by about 0.3 e at most, in perchlorates, where our DFT code's match a calculation with all the electrons."}, "notes": ["Sites are numbered by element in the order of the structure's list, and are given only where an element's atoms differ by 0.05 e or more.", "A Bader charge is not an oxidation state: in a salt it's usually smaller, and in an alloy it also counts how the atoms share the space.", "Our own script averages the atoms' charges, and gives any maximum of the density on a bond between two like atoms of a non-metal or metalloid to those atoms.", "Electrons between the atoms, as in an electride, count as an atom's unless the density has a maximum there.", "The remaining notes are on the crystal's structure and ground state.", "r²SCAN puts the magnetic metals Cr, Fe and Co too low in energy beside many of their compounds, so one that has been made can seem unstable, most of all where that element is among its competing phases.", "r²SCAN can give a metal moments that are too large, or that the real one lacks, and can choose the wrong order."], "values": {"mean_charges_e": {"La": 1.51, "Co": -0.31, "Zn": 0.03, "Ge": -0.53}, "charges_of_unlike_sites_e": {"Co1": -0.06, "Co2": -0.44, "Ge1": -0.29, "Ge2": -0.3, "Ge3": -0.76}, "mean_basin_volumes_Å3": {"La": 20.7, "Co": 14.8, "Zn": 15.3, "Ge": 19.0}}, "structure": {"cell": {"a": 4.214, "c": 9.966}, "sites": [["La", "2g", 0, 0.5, 0.258], ["Co", "1a", 0, 0, 0], ["Co", "2g", 0, 0.5, 0.6147], ["Zn", "1b", 0.5, 0.5, 0], ["Ge", "1c", 0.5, 0.5, 0.5], ["Ge", "1d", 0, 0, 0.5], ["Ge", "2g", 0, 0.5, 0.8532]], "relaxed_in": "r²SCAN", "starting_structure": "a calculated one from the Alexandria database"}, "ground_state": {"method": "r²SCAN", "program": "our DFT code", "energy_above_hull_meV_per_atom": 49, "magnetic_order": "antiferromagnetic"}, "run_times": {"this_property": ["Our DFT code, r²SCAN single point with Bader charges (20 atoms, 243 k-points, spin-polarised): 11 min on 16 vCPUs (AMD EPYC)."]}}